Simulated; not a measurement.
{"formula": "Li2BiPuS4", "space_group": "P2/m", "property": "relaxed structure and formation energy", "method": {"name": "r²SCAN", "program": "dft", "known_error": "On compounds of Pa to Cm in our tests, with or without rVV10, it missed over 50 measured formation enthalpies by 0.07 to 0.08 eV per atom and 147 volumes by 2.2% on average."}, "notes": ["A learned potential took the relaxation's first steps, and DFT finished it. No distortion of lower symmetry was looked for, except any that an order of spins or orbitals brings, so the crystal may be unstable against one.", "The values with spin–orbit coupling rest on a further run, with no atom moved and the spins started along c. All the others leave it out. With Pa to Cm we haven't tested the coupling's effect on the formation energy against measurement, and it can differ much between functionals and between programs.", "The hull is built from a list of measured and predicted phases of these elements, in the same method. Most of those were relaxed by a learned potential and then loosely by DFT, which in a few left the potential's cell as it was.", "In our tests the cohesive energies of Th to Cm missed by up to 1 eV per atom.", "Without spin–orbit coupling, which lowers free atoms of Tl, Pb, Bi and Po, the cohesive energy is too high.", "The density takes Pu's mass number as 244.", "A label such as Li1 counts that element's sites, in the structure's order.", "Our list of phases has no other structure of this formula, so none was compared.", "A partly filled 5f shell has several states in r²SCAN, and a calculation can end in one that is up to 0.1 eV per atom above the lowest, with another gap and another ranking of the magnetic orders.", "The moments on plutonium are the spins alone, without the orbital moment, which opposes the spin and is usually as large or larger. The real moments on plutonium, and their order, may be quite different, or they may vanish. With five 5f electrons plutonium's real moment is about 1 μB at most, and with six it is zero, so a larger spin here doesn't mean a larger real moment.", "Plutonium has no stable isotope, so this crystal is radioactive.", "Its two gaps alone don't show whether spin–orbit coupling has inverted the bands.", "With spin–orbit coupling a gap in r²SCAN is usually too narrow, unless the bands are inverted, so it needn't be nearer the real one than the gap without.", "r²SCAN can choose the wrong magnetic order, or give one to a crystal that really has none."], "structure": {"cell": {"a": 6.657, "b": 4.007, "c": 6.919, "beta": 110.63}, "sites": [["Li", "1a", 0, 0, 0], ["Li", "1f", 0, 0.5, 0.5], ["Bi", "1e", 0.5, 0.5, 0], ["Pu", "1g", 0.5, 0, 0.5], ["S", "2m", 0.2416, 0, 0.7438], ["S", "2n", 0.2447, 0.5, 0.2497]], "relaxed_in": "r²SCAN", "before_relaxation": {"source": "a calculated one from the Alexandria database", "space_group": "P2/m", "cell": {"a": 6.652, "b": 3.985, "c": 6.91, "beta": 110.72}, "sites": [["Li", "1a", 0, 0, 0], ["Li", "1f", 0, 0.5, 0.5], ["Bi", "1e", 0.5, 0.5, 0], ["Pu", "1g", 0.5, 0, 0.5], ["S", "2m", 0.2385, 0, 0.7406], ["S", "2n", 0.2472, 0.5, 0.2542]]}}, "values": {"formation_energy_eV_per_atom": -1.378, "energy_above_hull_meV_per_atom": 7, "cohesive_energy_eV_per_atom": 3.94, "band_gap_eV": 1.03, "gap_is_direct": true, "least_direct_gap_eV": 1.03, "density_g_per_cm3": 5.72, "volume_Å3_per_atom": 21.59, "magnetic_order": "antiferromagnetic", "kind_of_order_is_decided_in_this_method": true, "net_moment_μB_per_formula_unit": 0.0, "formation_energy_with_spin_orbit_eV_per_atom": -1.322, "band_gap_with_spin_orbit_eV": 0.55, "dimensions_of_bonding": 3, "is_polar": false, "nearest_neighbours_Å": {"Li–S": 2.74, "Pu–S": 2.8, "Bi–S": 2.82}, "neighbours": {"Li1": "6 S (4 at 2.77 and 2 at 2.78 Å) [LiS₆ octahedron, angles 87 to 93°]", "Li2": "6 S (4 at 2.74 and 2 at 2.76 Å) [LiS₆ octahedron, angles 86 to 94°]", "Bi": "6 S at 2.82 Å [BiS₆ octahedron]", "Pu": "6 S at 2.80 Å [PuS₆ octahedron]", "S1": "3 Li (2 at 2.74 and 1 at 2.78 Å), 1 Pu at 2.80 Å and 2 Bi at 2.82 Å", "S2": "3 Li (1 at 2.76 and 2 at 2.77 Å), 2 Pu at 2.80 Å and 1 Bi at 2.82 Å"}, "shortest_distances_of_other_pairs_Å": {"Li–Bi": 3.86, "Li–Pu": 3.86, "Li–Li": 4.0, "Bi–Pu": 4.0}, "lowest_mixture_of_other_formulas": [{"formula": "LiBiS2", "space_group": "R-3m", "share_of_atoms": 0.5, "formation_energy_eV_per_atom": -0.849, "structure_is_from": "the Materials Project"}, {"formula": "Pu2S3", "space_group": "Pnma", "share_of_atoms": 0.312, "formation_energy_eV_per_atom": -2.167, "structure_is_by_analogy": true}, {"formula": "Li2S", "space_group": "Fm-3m", "share_of_atoms": 0.188, "formation_energy_eV_per_atom": -1.511, "structure_is_from": "the Materials Project"}], "energy_above_that_mixture_meV_per_atom": 7}, "notes_on_the_results": {"notes": ["Through its 6 S, Li1 shares edges with 6 Li, 4 Bi and 2 Pu, and corners with 6 Pu. Through its 6 S, Li2 shares edges with 6 Li, 2 Bi and 4 Pu, and corners with 6 Bi. Through its 6 S, Bi shares edges with 6 Li, 2 Bi and 4 Pu, and corners with 6 Li. Through its 6 S, Pu shares edges with 6 Li, 4 Bi and 2 Pu, and corners with 6 Li.", "The formation energy is relative to bcc Li, rhombohedral Bi, distorted δ-Pu (not its usual form, antiferromagnetic in r²SCAN, unlike the real metal) and orthorhombic S₈.", "Its gap is called direct or indirect in the zone of the magnetic cell, which is twice as large as the crystal's primitive cell and folds its bands. r²SCAN puts the filled 5f levels of plutonium too high and the empty ones too low, so the real gap may be much wider than r²SCAN's."]}, "run_times": {"relaxation_and_ground_state": ["The learned potential PET-OMat, first guess at the structure, which DFT may not use (8 atoms): 9 s on 4 vCPUs (Intel Xeon).", "r²SCAN single point, 15 runs (spin-polarised): from 19 s (8 atoms, 54 k-points) to 2.1 min (8 atoms, 72 k-points, light settings) on 4 vCPUs, summing to 12 min.", "r²SCAN single point, 5 runs (spin-polarised): from 35 s (8 atoms, 256 k-points) to 3.9 min (16 atoms, 126 k-points) on 16 vCPUs (Intel Xeon), summing to 8.8 min.", "r²SCAN relaxation, 4 runs (spin-polarised): from 29 s (16 atoms, 30 k-points, 4 steps) to 1.8 min (8 atoms, 240 k-points, 6 steps) on 16 vCPUs (Intel Xeon), summing to 4.6 min.", "r²SCAN single point with band energies, 3 runs (16 atoms, spin-polarised): from 14 s (24 k-points, bands at 12 k-points) to 45 s (126 k-points, bands at 77 k-points) on 16 vCPUs (Intel Xeon), summing to 97 s.", "r²SCAN+SOC single point with band energies, 2 runs (16 atoms, 24 k-points): 2.1 min (bands at 12 k-points) and 10 min (with a search for the band edges over many further k-points) on 16 vCPUs (Intel Xeon).", "Together these used 8.1 vCPU-hours."]}}